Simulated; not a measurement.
{"formula": "IrPt7", "space_group": "Fm-3m", "property": "Bader charges", "method": {"name": "r²SCAN, with Bader's analysis of the density", "program": "our DFT code", "known_error": "In our tests on over 100 crystals, our DFT code's and VASP's mean charges of an element differed by 0.01 e in the median, and by about 0.3 e at most, in perchlorates, where our DFT code's match a calculation with all the electrons."}, "notes": ["A Bader charge is not an oxidation state: in a salt it's usually smaller, and in an alloy it also counts how the atoms share the space.", "Our own script averages the atoms' charges, and gives any maximum of the density on a bond between two like atoms of a non-metal or metalloid to those atoms.", "Electrons between the atoms, as in an electride, count as an atom's unless the density has a maximum there.", "The values leave out spin–orbit coupling."], "values": {"mean_charges_e": {"Ir": 0.12, "Pt": -0.02}, "mean_basin_volumes_Å3": {"Ir": 15.2, "Pt": 15.1}}, "structure": {"cell": {"a": 7.854}, "sites": [["Ir", "4a", 0, 0, 0], ["Pt", "4b", 0.5, 0.5, 0.5], ["Pt", "24d", 0, 0.25, 0.25]], "relaxed_in": "r²SCAN", "starting_structure": "a calculated one from the Alexandria database"}, "ground_state": {"method": "r²SCAN", "program": "our DFT code", "energy_above_hull_meV_per_atom": 45, "magnetic_order": "none"}, "run_times": {"this_property": ["Our DFT code, r²SCAN single point with Bader charges (8 atoms, 1,024 k-points): 12 s on 4 vCPUs (AMD EPYC)."]}}